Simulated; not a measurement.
{"formula": "LiRh(CO3)2", "space_group": "R-3", "property": "relaxed structure and formation energy", "method": {"name": "r²SCAN", "program": "dft", "known_error": "On oxides and halides in our tests, it missed measured formation enthalpies by 0.07 eV per atom and volumes by 1% on average. Its competing phases and elements may have used any of our builds. Put on one zero, their energies agreed within 0.13 meV per atom in nine of ten, but about one magnetic run in fifty ended in another state."}, "notes": ["A learned potential took the relaxation's first steps, and DFT finished it. No distortion of lower symmetry was looked for, except any that an order of spins or orbitals brings, so the crystal may be unstable against one.", "The hull is built from a list of measured and predicted phases of these elements, in the same method. Most of those were relaxed by a learned potential and then loosely by DFT, which in a few left the potential's cell as it was.", "In our tests the cohesive energies of 22 transition metals missed by 0.4 eV per atom on average, and a compound carries its elements' errors in proportion.", "The formation energy is relative to bcc Li, fcc Rh, graphite and O₂ molecules.", "Our list of phases has no other structure of this formula, so none was compared.", "In our tests on compounds of Rh, Ir, Pd, Pt or Au with oxygen or a halogen, the gap in r²SCAN was typically 30 to 50% narrower than HSE06's, which may itself be too wide."], "values": {"formation_energy_eV_per_atom": -1.492, "energy_above_hull_meV_per_atom": 0, "cohesive_energy_eV_per_atom": 5.42, "band_gap_eV": 2.37, "gap_is_direct": false, "least_direct_gap_eV": 2.45, "density_g_per_cm3": 4.19, "volume_Å3_per_atom": 9.12, "magnetic_order": "none", "dimensions_of_bonding": 3, "is_polar": false, "nearest_neighbours_Å": {"C–O": 1.28, "Rh–O": 2.04, "Li–O": 2.13}, "neighbours": {"Li": "6 O at 2.13 Å [LiO₆ octahedron, angles 87 to 93°]", "Rh": "6 O at 2.04 Å [RhO₆ octahedron]", "C": "3 O at 1.28 Å", "O": "1 C at 1.28 Å, 1 Rh at 2.04 Å and 1 Li at 2.13 Å"}, "shortest_distances_of_other_pairs_Å": {"Li–Rh": 3.63}, "lowest_mixture_of_other_formulas": [{"formula": "CO2", "space_group": "Pa-3", "share_of_atoms": 0.45, "formation_energy_eV_per_atom": -1.365, "structure_is_from": "the Materials Project"}, {"formula": "Li2CO3", "space_group": "C2/c", "share_of_atoms": 0.3, "formation_energy_eV_per_atom": -2.024, "structure_is_from": "the Materials Project"}, {"formula": "Rh2O3", "space_group": "Pbcn", "share_of_atoms": 0.25, "formation_energy_eV_per_atom": -0.894, "structure_is_from": "the Materials Project"}], "energy_above_that_mixture_meV_per_atom": -48}, "structure": {"cell": {"a": 4.615, "c": 14.831}, "sites": [["Li", "3a", 0, 0, 0], ["Rh", "3b", 0, 0, 0.5], ["C", "6c", 0, 0, 0.2447], ["O", "18f", 0.0023, 0.2794, 0.2459]], "relaxed_in": "r²SCAN", "before_relaxation": {"source": "a calculated one, made by putting other elements into a structure from the Materials Project or the Crystallography Open Database and relaxing it with the learned potential PET-OMat", "space_group": "R-3", "cell": {"a": 4.667, "c": 15.136}, "sites": [["Li", "3a", 0, 0, 0], ["Rh", "3b", 0, 0, 0.5], ["C", "6c", 0, 0, 0.2432], ["O", "18f", 0.0027, 0.2793, 0.2448]]}}, "notes_on_the_results": {"notes": ["Through its 6 O, Li shares corners with 6 Rh and 6 C. Through its 6 O, Rh shares corners with 6 Li and 6 C. Through its 3 O, C shares corners with 3 Li and 3 Rh.", "The relaxed crystal is itself among the listed phases, one built by analogy with a form of LiCoC₂O₆.", "No moments survive from a start with parallel spins.", "The band gap is indirect, from a point near k = (0.47, −0.08, 0.55) to a point near k = (0.09, 0.31, 0.44). The least direct gap lies at a point near k = (0.43, −0.06, 0.06). Here k is in the reciprocal axes of the conventional cell."]}, "run_times": {"relaxation_and_ground_state": ["The learned potential PET-MAD, first guess at the structure, which DFT may not use (10 atoms): 10 s on 4 vCPUs (AMD EPYC).", "r²SCAN single point, 2 runs (10 atoms): 8 s (100 k-points, spin-polarised) and 11 s (448 k-points) on 4 vCPUs (Intel Xeon).", "r²SCAN relaxation (10 atoms, 100 k-points, 5 steps): 8 s on 4 vCPUs (Intel Xeon).", "r²SCAN single point with band energies, 3 runs (10 atoms, 100 k-points): from 8 s (bands at 38 k-points) to 14 s (bands at 140 k-points) on 4 vCPUs (Intel Xeon), summing to 33 s.", "Together these used 4.7 vCPU-minutes."]}}